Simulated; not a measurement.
{"formula": "YRu3B2", "space_group": "P6/mmm", "property": "plasma frequency and Fermi velocity", "method": {"name": "r²SCAN", "program": "The DFT code and BoltzTraP2 26.3.1", "known_error": "In our tests on 28 metals, its plasma frequencies missed the measured ones by 13% in the median and were mostly too high, most of all in the magnets Fe and FeSn, at 1.7 and 2.6 times the measured."}, "notes": ["BoltzTraP2 interpolated the bands from 528 irreducible k-points. The sums over the Fermi surface are at 300 K, without spin–orbit coupling. The plasma frequency is Drude's, unscreened. All electrons are taken to have one mean free path λ, which isn't calculated. Correlations that make electrons heavier are left out."], "structure": {"cell": {"a": 5.48, "c": 3.015}, "sites": [["Y", "1a", 0, 0, 0], ["Ru", "3g", 0.5, 0, 0.5], ["B", "2c", "1/3", "2/3", 0]], "relaxed_in": "r²SCAN", "starting_structure": "a measured one from the Crystallography Open Database"}, "values": {"plasma_frequency_eV": 4.46, "rms_fermi_velocity_1e5_m_per_s": 4.12, "resistivity_times_mean_free_path_1e-16_ohm_m2": 11.3, "lowest_plasma_frequency_eV": 3.9, "highest_plasma_frequency_eV": 5.41, "resistivity_times_mean_free_path_along_best_axis_1e-16_ohm_m2": 8.79, "resistivity_times_mean_free_path_along_worst_axis_1e-16_ohm_m2": 13.2}, "ground_state": {"method": "r²SCAN", "program": "dft", "energy_above_hull_meV_per_atom": 9, "magnetic_order": "none"}, "notes_on_the_results": {"notes": ["The plasma frequency is 3.90 eV in the ab plane and 5.41 along c, with a root mean square of 4.46.", "The resistivity times λ is 13.2 × 10⁻¹⁶ Ω m² in the ab plane and 8.79 along c, with a harmonic mean of 11.3."]}, "run_times": {"this_property": ["r²SCAN single point with band energies, 4 runs (6 atoms, 637 k-points): from 7 s (bands at 96 k-points) to 12 s (bands at 320 k-points) on 4 vCPUs (AMD EPYC), summing to 41 s.", "r²SCAN single point with band energies (6 atoms, 637 k-points, bands at 528 k-points): 6 s on 16 vCPUs (AMD EPYC).", "BoltzTraP2, band interpolation and Boltzmann transport, 3 runs (6 atoms, 5 bands): from 5 s (96 irreducible k-points) to 7 s (528 irreducible k-points) on 4 vCPUs (AMD EPYC), summing to 18 s.", "Together these used 5.5 vCPU-minutes."]}}